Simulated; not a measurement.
{"formula": "TiMnIr6", "space_group": "P4/mmm", "property": "orbital make-up of the electronic states", "method": {"name": "r²SCAN, with Löwdin's projections of the states", "program": "our DFT code", "known_error": "In our tests on 61 crystals, our DFT code and VASP agreed within 0.05 eV on a centre and 1 point on a share nine times in ten, but another choice of orbitals often changes a share by 10 to 60% of itself, and typically moves a centre by 0.1 eV, or by 0.3 for an early metal's d and 0.7 for a metal's p."}, "notes": ["Our DFT code projects the states on free atoms' orbitals, made orthogonal by Löwdin's method, and our own script averages over energy, so counts and shares are approximate.", "A shell's centre is the mean energy of the middle 80% of its filled states, over all its element's atoms, and its marks are the means around their 10% and 90% points. Its count includes its share of the bonds, so a formally empty shell has one too.", "Energies are from the Fermi level, and states are counted down to −12 eV, or −17 for Ti 3d. A shell may have gaps between its marks, so its centre is a mean and needn't be a level. Weight in a distant band can pull a mark far out, and the centre too.", "Densities of states are of both spins, and are converged to about 5%, except beside narrow peaks and in dips. Those at the Fermi level are averaged over about 0.1 eV, so beside a steep edge they take in its tail.", "The rest of the states lies in shells that aren't named, such as most elements' outer s, or in no orbital, as between the atoms. Most metals' empty p shells aren't projected on, so their neighbours' counts and shares take in part of that weight.", "These states are calculated without spin–orbit coupling, which would split Ir 5d.", "The remaining notes are on the crystal's structure and ground state.", "r²SCAN can give a metal moments that are too large, or that the real one lacks, and can choose the wrong order."], "structure": {"cell": {"a": 5.43, "c": 3.832}, "sites": [["Ti", "1a", 0, 0, 0], ["Mn", "1c", 0.5, 0.5, 0], ["Ir", "2f", 0, 0.5, 0], ["Ir", "4k", 0.2526, 0.2526, 0.5]], "relaxed_in": "r²SCAN", "starting_structure": "a calculated one from the Alexandria database"}, "values": {"filled_shells": {"Ti 3d": {"electrons_per_atom": 2.8, "centre_eV": -2.66, "lower_mark_eV": -5.9, "upper_mark_eV": -0.5}, "Mn 3d": {"electrons_per_atom": 5.6, "centre_eV": -2.86, "lower_mark_eV": -5.5, "upper_mark_eV": -0.8}, "Ir 5d": {"electrons_per_atom": 7.9, "centre_eV": -3.42, "lower_mark_eV": -6.0, "upper_mark_eV": -0.8}}, "states_at_the_fermi_level_per_eV_per_atom": 0.8, "mean_states_per_eV_per_atom_in_ranges_from_the_fermi_level": {"−1.5 to 0 eV": 1.11, "−0.3 to 0 eV": 0.88, "0 to 0.3 eV": 0.75, "0 to 1.5 eV": 0.57}, "shares_at_the_fermi_level_percent": {"Ir 5d": 71, "Mn 3d": 10, "Ti 3d": 6, "the rest": 13}, "states_at_the_fermi_level_per_eV_per_atom_of_its_element": {"Ti 3d": 0.41, "Mn 3d": 0.63, "Ir 5d": 0.75}}, "ground_state": {"method": "r²SCAN", "program": "our DFT code", "energy_above_hull_meV_per_atom": 20, "magnetic_order": "antiferromagnetic"}, "notes_on_the_results": {"notes": ["Within 1.5 eV of the Fermi level the density of states, per eV and atom and averaged over about 0.1 eV, is highest (1.41) at the lower end of that range. Within 1.5 eV of the Fermi level it is lowest (0.41) at +0.80 eV."]}, "run_times": {"this_property": ["Our DFT code, r²SCAN single point with density of states (16 atoms, 225 k-points, 1,377-point k-mesh for the density of states, spin-polarised): 41 s on 16 vCPUs (AMD EPYC)."]}}